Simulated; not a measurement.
{"formula": "Ba2LaTaO6", "space_group": "P2_1/c", "property": "doping limits", "method": {"name": "r²SCAN supercells of the charged native defects, at one k-point, corrected for their size, and set against HSE06's band edges", "program": "VASP 6.6.1, with our DFT code for the band edges and the permittivity, and pydefect 0.10.1 for the correction", "known_error": "Where two crystals' limits differed by 0.75 eV or more, the one with the lower value had reached the higher measured carrier density in 26 of 26 p-type pairs, mostly against three oxides, and 36 of 47 n-type ones, and in wide gaps the limits can be too hopeful by 0.7 eV or more."}, "notes": ["The limits are from vacancies of Ba, La, Ta and O; interstitial Ba, La, Ta and O; the antisites O on Ba, O on La, O on Ta, Ba on O, La on O, La on Ba, Ta on O, Ta on Ba, Ta on La, Ba on La and La on Ta. Net charges are in brackets, with any spin. With its electrons paired, each is taken at its usual charges, or, if it has none, at growing charges of both signs, up to one that is too great for it, and beyond 4 only as far as its ions' full charges lead. Unpaired electrons are tried where one of those states has a level for them. A listed state needn't be the defect's stable one anywhere in the gap, and at a high charge may include carriers that the host traps beside it. The supercell has 80 atoms, and its images lie 12.2 Å apart. There, at one mean-value k-point, away from Γ, VASP relaxed 136 defect structures with PBEsol, and then, with r²SCAN, each defect's best at each charge that it held. A relaxation stops, often at its first step in the second functional, once it is predicted to gain under 4 meV more in the first or 8 meV in the second, and that gain is counted. One that runs out of steps may have up to 50 meV left. The size correction (after Kumagai and Oba) uses a static permittivity of 31 to 47 by axis.", "A limit is the Fermi level at which the first of these native defects costs nothing, and says nothing of whether a dopant dissolves or is shallow.", "The remaining notes are on the crystal's structure and ground state.", "In a wide-gap oxide of Ti, V, Nb, Ta, Mo or W, the gap in r²SCAN is typically 0 to 15% below the measured edge of absorption, by our tests."], "structure": {"cell": {"a": 6.165, "b": 6.097, "c": 10.537, "beta": 125.15}, "sites": [["Ba", "4e", 0.2585, 0.0067, 0.752], ["La", "2a", 0, 0, 0], ["Ta", "2d", 0.5, 0, 0.5], ["O", "4e", 0.2029, 0.0045, 0.2737], ["O", "4e", 0.3053, 0.7222, 0.0387], ["O", "4e", 0.3227, 0.2395, 0.5391]], "relaxed_in": "r²SCAN", "starting_structure": "a calculated one from the Materials Project"}, "values": {"host_band_gap_eV": 5.09, "p_type_limit_above_valence_band_eV": 1.17, "n_type_limit_below_conduction_band_eV": 0.26, "growth_for_these_limits": "the best for each doping", "are_only_lower_bounds": true}, "ground_state": {"method": "r²SCAN", "program": "our DFT code", "energy_above_hull_meV_per_atom": 0, "magnetic_order": "none"}, "notes_on_the_results": {"notes": ["Aligned by the mean electrostatic potential, HSE06's valence-band top lies 0.72 eV below r²SCAN's, and its conduction-band bottom 0.23 eV above r²SCAN's, whose gap is 4.15 eV with the supercell's settings. These values leave out spin–orbit coupling, which narrows the ground state's gap by 0.02 eV. HSE06 can make a gap this wide too narrow, and both limits too hopeful. In our tests the limits were up to 0.7 eV too hopeful in main-group oxides and nitrides, and the gaps fell shortest in salts, while those of titanates and a tantalate were about right. The chemical potentials are bounded by the crystal's competing phases, calculated in our DFT code with r²SCAN at 0 K, and by O₂ at 1000 K and 1 bar, with free energies from CODATA and the NIST-JANAF tables. Any lower form of its own formula is ignored.", "p-type limit: 1.17 eV, counted from the valence-band top into the gap. With the Fermi level there, the O vacancy (2+) costs nothing. This is in the growth that favours p-type doping most, with chemical potentials, counted from the elements at 0 K, of −4.42 eV for Ba, −7.60 eV for La, −10.72 eV for Ta and −1.10 eV for O, in equilibrium with O₂ gas at 1000 K and 1 bar, solid BaO from the Materials Project and solid BaLa₂O₄ from the Materials Project.", "In that growth, with the Fermi level at the valence-band top, the formation energies, in the order in which the donors would pin it, are −2.35 eV for the O vacancy (2+), −2.29 eV for Ta on La (2+), −0.99 eV for La on Ba (+), −3.16 eV for Ta on O (7+), −0.93 eV for Ta on Ba (3+), −1.35 eV for interstitial Ta (5+), −1.13 eV for La on O (5+), −0.34 eV for Ba on O (4+), −0.06 eV for Ta on O (6+, spin 1/2), 0.34 eV for interstitial La (3+), 1.80 eV for La on O (4+, spin 1/2), 1.96 eV for interstitial Ta (4+, spin 1/2), 2.82 eV for Ta on O (5+), 3.48 eV for Ba on O (3+, spin 1/2), 2.32 eV for interstitial Ba (2+), 1.24 eV for the O vacancy (+, spin 1/2), 5.95 eV for Ta on O (4+, spin 1/2), 3.59 eV for Ta on Ba (2+, spin 1/2), 5.72 eV for La on O (3+), 4.63 eV for interstitial La (2+, spin 1/2), 2.50 eV for Ta on La (+, spin 1/2), 8.78 eV for O on Ta (3+), 9.55 eV for Ta on O (3+), 7.44 eV for Ba on O (2+), 4.20 eV for O on Ba (+, spin 1/2), 4.74 eV for O on La (+), 9.85 eV for La on O (2+, spin 1/2), 6.37 eV for O on Ta (+, spin 1), 6.89 eV for interstitial Ba (+, spin 1/2), 13.93 eV for Ta on O (2+, spin 1/2), 14.27 eV for La on O (+, spin 1) and 18.17 eV for Ta on O (+, spin 1). Where a defect costs more at a greater charge, by these energies it never takes that charge with the Fermi level in the gap. For a lower form of La on O (5+) and a lower form of Ta on O (7+) there is only a rough estimate from PBEsol, by which each would pin the Fermi level later. Around the O vacancy (2+), its nearest Ta (at first 2.00 Å away) moves about 0.1 Å outwards, and its nearest La (at first 2.39 Å away) moves about 0.05 Å outwards.", "n-type limit: 0.26 eV, counted from the conduction-band bottom into the gap. With the Fermi level there, the La vacancy (3−) costs nothing. By HSE06's edges that is too near the edge to tell whether n-type doping is hindered. This is in the growth that favours n-type doping most, with chemical potentials, counted from the elements at 0 K, of −0.13 eV for Ba, −1.17 eV for La, 0.00 eV for Ta and −5.39 eV for O, in equilibrium with elemental Ta, solid BaO from the Materials Project and solid BaLa₂O₄ from the Materials Project.", "In that growth, with the Fermi level at the conduction-band bottom, the formation energies, in the order in which the acceptors would pin it, are −0.78 eV for the La vacancy (3−), −0.15 eV for La on Ta (2−), 0.12 eV for the Ba vacancy (2−), 0.10 eV for Ba on La (−), 0.92 eV for O on Ba (4−), 0.89 eV for interstitial O (2−), 3.68 eV for O on Ba (3−, spin 1/2), 5.72 eV for O on La (3−), 8.48 eV for Ba on O (4−), 6.89 eV for Ta on O (3−), 7.94 eV for La on O (3−, spin 1), 7.96 eV for Ba on O (3−, spin 1/2), 5.99 eV for O on Ba (2−), 7.02 eV for Ta on O (2−, spin 1/2), 3.55 eV for interstitial O (−, spin 1/2), 3.58 eV for La on Ta (−, spin 1/2), 7.61 eV for Ba on O (2−), 7.73 eV for La on O (2−, spin 1/2), 8.77 eV for O on La (2−, spin 1/2), 7.38 eV for Ta on O (−), 7.70 eV for Ba on O (−, spin 1/2), 7.74 eV for La on O (−), 15.95 eV for O on Ta (2−, spin 1/2), 12.42 eV for O on La (−, spin 1) and 19.28 eV for O on Ta (−, spin 1). Where a defect costs more at a greater charge, by these energies it never takes that charge with the Fermi level in the gap. For the Ta vacancy (5−), O on Ta (3−), O on Ta (5−) and a lower form of Ta on O (3−) there is only a rough estimate from PBEsol, by which each would pin the Fermi level later. Around the La vacancy (3−), its 6 nearest O (at first 2.39 Å away) move about 0.05 Å outwards.", "Interstitial Ba (3+), O on Ba (2+), O on La (3+), O on La (2+) and O on Ta (2+) are left out, since each doesn't hold that charge here, and takes electrons from the valence band or from distant atoms. O on Ta (7−) is left out, since it doesn't hold that charge here, and gives electrons to the conduction band or to distant atoms. O on La (5−) is left out, since it gave no energy, so a limit may in truth lie deeper in the gap. Whether a defect holds a charge was tested only in PBEsol or r²SCAN, so a state that is left out might be held with the Fermi level between r²SCAN's band edge and HSE06's. One of the runs for each of O on Ba (2+), O on Ba (4−), O on Ta (−, spin 1), O on Ta (3−) and O on Ta (7−) gave no usable energy, so a cheaper form may have been missed. A hole or an electron in a wide orbital that is made of a band's own states is taken to move with that band's edge from r²SCAN to HSE06. The formation energies above include that change, which is 2.87 eV for O on Ta (3+), 0.92 eV for Ba on O (4−), 0.46 eV for Ba on O (3−, spin 1/2), 0.46 eV for La on O (3−, spin 1) and 0.23 eV for La on O (2−, spin 1/2)."]}, "run_times": {"this_property": ["Our DFT code, r²SCAN single point (20 atoms, 36 k-points): 9 s on 4 vCPUs (AMD EPYC).", "Our DFT code, r²SCAN single point (20 atoms, 108 k-points): 12 s on 16 vCPUs (AMD EPYC).", "Our DFT code, HSE06 single point with band energies (20 atoms, 18 k-points, bands at 4 k-points): 1.7 min on 16 vCPUs (AMD EPYC).", "Our DFT code, r²SCAN single point with band energies (20 atoms, 75 k-points, bands at 4 k-points): 13 s on 4 vCPUs (AMD EPYC).", "Our DFT code, r²SCAN DFPT Γ-point phonons, permittivity and Born charges with their ground state (20 atoms, 36 k-points, further k-points of its own for the field's response): 80 s on 16 vCPUs (AMD EPYC).", "pydefect, finite-size charge corrections, 194 runs: 2 to 4 s each on 4 vCPUs, summing to 7.0 min.", "Its runs, timed or not, include those on the perfect crystal, and any on an element, but not those behind its hull of competing phases."]}}